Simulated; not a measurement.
{"formula": "Nd2PdGa12", "space_group": "P4/nbm", "property": "orbital make-up of the electronic states", "method": {"name": "r²SCAN, with Löwdin's projections of the states", "program": "our DFT code", "known_error": "In our tests on 61 crystals, our DFT code and VASP agreed within 0.05 eV on a centre and 1 point on a share nine times in ten, but another choice of orbitals often changes a share by 10 to 60% of itself, and typically moves a centre by 0.1 eV, or by 0.3 for an early metal's d and 0.7 for a metal's p."}, "notes": ["Our DFT code projects the states on free atoms' orbitals, made orthogonal by Löwdin's method, and our own script averages over energy, so counts and shares are approximate.", "A shell's centre is the mean energy of the middle 80% of its filled states, over all its element's atoms, and its marks are the means around their 10% and 90% points. Its count includes its share of the bonds, so a formally empty shell has one too.", "Energies are from the Fermi level, and states are counted down to −12 eV, or −17 for Nd 5d, Ga 4s and Ga 4p. A shell may have gaps between its marks, so its centre is a mean and needn't be a level. Weight in a distant band can pull a mark far out, and the centre too.", "Densities of states are of both spins, and are converged to about 5%, except beside narrow peaks and in dips. Those at the Fermi level are averaged over about 0.1 eV, so beside a steep edge they take in its tail.", "The rest of the states lies in shells that aren't named, such as most elements' outer s, or in no orbital, as between the atoms. Most metals' empty p shells aren't projected on, so their neighbours' counts and shares take in part of that weight.", "The d shell of Nd is wide enough to take in part of the neighbours' states, so its weight in the filled states and at the Fermi level can be too high.", "The remaining notes are on the crystal's structure and ground state.", "Nd is calculated as trivalent, with its 4f electrons held in the core, so their moment and levels are left out. Its PAW file is pslibrary's, regenerated with an added f projector that was set by agreement with VASP."], "structure": {"origin_choice": 2, "cell": {"a": 6.094, "c": 15.365}, "sites": [["Nd", "4h", 0.75, 0.25, 0.246], ["Pd", "2c", 0.75, 0.25, 0], ["Ga", "4g", 0.25, 0.25, 0.1859], ["Ga", "4g", 0.25, 0.25, 0.3452], ["Ga", "8m", 0.0003, 0.9997, 0.0886], ["Ga", "8m", 0.0791, 0.9209, 0.5695]], "relaxed_in": "r²SCAN", "starting_structure": "a calculated one from the Materials Project"}, "values": {"filled_shells": {"Nd 5d": {"electrons_per_atom": 2.2, "centre_eV": -2.69, "lower_mark_eV": -7.4, "upper_mark_eV": -0.6}, "Pd 4d": {"electrons_per_atom": 9.2, "centre_eV": -4.33, "lower_mark_eV": -6.0, "upper_mark_eV": -2.7}, "Ga 4s": {"electrons_per_atom": 1.0, "centre_eV": -6.67, "lower_mark_eV": -10.1, "upper_mark_eV": -2.3}, "Ga 4p": {"electrons_per_atom": 2.0, "centre_eV": -3.72, "lower_mark_eV": -8.6, "upper_mark_eV": -0.9}}, "states_at_the_fermi_level_per_eV_per_atom": 0.24, "mean_states_per_eV_per_atom_in_ranges_from_the_fermi_level": {"−1.5 to 0 eV": 0.34, "−0.3 to 0 eV": 0.22, "0 to 0.3 eV": 0.21, "0 to 1.5 eV": 0.33}, "shares_at_the_fermi_level_percent": {"Ga 4p": 54, "Nd 5d": 20, "Ga 4s": 19, "Pd 4d": 3, "the rest": 4}, "states_at_the_fermi_level_per_eV_per_atom_of_its_element": {"Nd 5d": 0.37, "Pd 4d": 0.11, "Ga 4s": 0.056, "Ga 4p": 0.16}}, "ground_state": {"method": "r²SCAN", "program": "our DFT code", "energy_above_hull_meV_per_atom": 0, "magnetic_order_without_4f_moments": "none"}, "notes_on_the_results": {"notes": ["Within 1.5 eV of the Fermi level the density of states, per eV and atom and averaged over about 0.1 eV, is highest (0.55) at +1.40 eV. Within 1.5 eV of the Fermi level it is lowest (0.17) at −0.25 eV."]}, "run_times": {"this_property": ["Our DFT code, r²SCAN single point with density of states (30 atoms, 108 k-points, 605-point k-mesh for the density of states): 73 s on 16 vCPUs (AMD EPYC)."]}}